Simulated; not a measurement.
{"formula": "MnPtI6", "space_group": "P-31m", "property": "magnetic ground state among collinear orders", "method": {"name": "r²SCAN+U+rVV10 (U = 1.7 eV on Mn)", "program": "dft", "known_error": "On oxides and halides with a U in our tests, it told rightly whether a magnet has a net moment or is an antiferromagnet in 158 of 184, missed measured ordered moments by 0.3 μB on average, and gave an order to 10 of 11 that really have none. Its competing phases and elements may have used any of our builds. Put on one zero, their energies agreed within 0.13 meV per atom in nine of ten, but about one magnetic run in fifty ended in another state."}, "notes": ["The moments are spins alone, and a site's is that within a sphere whose radius is about 0.4 of its atom's shortest bond.", "The values with spin–orbit coupling rest on a further run, with no atom moved and the spins started along c. All the others leave it out.", "In our tests on five chlorides and bromides, the gap in r²SCAN with a U was up to 1.5 eV too narrow.", "With spin–orbit coupling a gap in r²SCAN+U+rVV10 is usually too narrow, so it needn't be nearer the real one than the gap without."], "caution": "Some of these results are doubtful; see the notes after them.", "structure": {"cell": {"a": 6.979, "c": 6.906}, "sites": [["Mn", "1a", 0, 0, 0], ["Pt", "1b", 0, 0, 0.5], ["I", "6k", 0.3135, 0, 0.2709]], "relaxed_in": "r²SCAN+U+rVV10 (U = 1.7 eV on Mn)", "starting_structure": "a calculated one from the Alexandria database"}, "values": {"magnetic_order": "antiferromagnetic", "kind_of_order_is_decided_in_this_method": true, "net_moment_μB_per_formula_unit": 0.0, "site_moments_μB": {"Mn": [4.57, -4.57]}, "with_spin_orbit": {"sizes_of_spin_moments_μB": {"Mn": 4.57}}, "without_it_on_the_same_k_points": {"sizes_of_spin_moments_μB": {"Mn": 4.57}}, "list_of_orders": [{"order": "the ground state's order (spins opposed in all of the Mn–Mn pairs at 6.91 Å and none at 6.98 Å)", "energy_meV_per_magnetic_atom": -1.9}, {"order": "spins opposed in none of the Mn–Mn pairs at 6.91 Å and 2/3 at 6.98 Å", "energy_meV_per_magnetic_atom": -1.4}, {"order": "spins opposed in all of the Mn–Mn pairs at 6.91 Å and 2/3 at 6.98 Å", "energy_meV_per_magnetic_atom": -1.2}, {"order": "parallel spins", "energy_meV_per_magnetic_atom": 0}]}, "ground_state": {"method": "r²SCAN+U+rVV10", "program": "dft", "energy_above_hull_meV_per_atom": 36}, "notes_on_the_results": {"notes": ["By their coarse meshes of k-points, the list's energies can be several meV off.", "Spins are opposed in all of the Mn–Mn pairs at 6.91 Å and in none at 6.98 Å. The spins form alternating (001) layers, 6.9 Å apart. With its spins parallel, the net moment is 5.00 μB per formula unit, which counts the spin outside the spheres too.", "This is the lowest state found from eight collinear starts. The list's distances and energies, per Mn, are from rougher runs with fewer k-points, on the structure relaxed from parallel spins. With the full k-points, and relaxed only where that promised a gain, this state lies 1.9 meV per Mn below parallel spins. Relaxing this order promised next to no gain, so its structure is the one to which the parallel start relaxed.", "The ground state's band edges weren't searched for again with spin–orbit coupling, so its gap with that may be too wide."]}}